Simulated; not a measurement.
{"formula": "AgAsSe2", "space_group": "R-3m", "property": "relaxed structure and ground state", "method": {"name": "r²SCAN+D3", "program": "dft", "in_general": "The crystal is relaxed with density functional theory in a plane-wave PAW code, using r²SCAN+D3, with spin. That is r²SCAN, a meta-GGA functional, with the D3(BJ) correction for dispersion forces. DFT starts from a learned potential's guess (PET-MAD or PET-OMat) where that lies near the starting structure, and from the starting structure too where the guess goes far. A few collinear magnetic orders are tried wherever a moment survives, and the relaxation keeps the starting symmetry unless such an order lowers it. All this is at 0 K, for perfectly ordered crystals, without zero-point energy, spin–orbit coupling or a Hubbard U. D3 adds an attraction between pairs of atoms, whose strength goes by their elements and their numbers of neighbours. It is used with Becke–Johnson damping and without its three-body term. D4 has one, but its pair terms differ too, since they depend on charges and have other fitted numbers. In the binding between layers, chains or molecules, that difference outweighed the triples in about half of 38 crystals that we compared. For some elements the pairs' strength can change abruptly with the number of neighbours, which put steps of up to 75 meV per atom in the energies of their measured crystals as we scaled the cells. Such steps turned up with Cr, Mn, Fe, Co, Ni, Ge, Mo, Tc, Ru, Pd, In, Sn, W, Re, Tl and Pb, though seldom with some of them."}, "structure": {"cell": {"a": 3.87, "c": 19.437}, "sites": [["Ag", "3a", 0, 0, 0], ["As", "3b", 0, 0, 0.5], ["Se", "6c", 0, 0, 0.2458]], "relaxed_in": "r²SCAN+D3", "starting_structure": "a measured one from the Crystallography Open Database", "before_relaxation": {"space_group": "R-3m", "cell": {"a": 3.915, "c": 20.376}, "sites": [["Ag", "3a", 0, 0, 0], ["As", "3b", 0, 0, 0.5], ["Se", "6c", 0, 0, 0.24]]}}, "values": {"volume_Å3_per_atom": 21.01, "density_g_per_cm3": 6.73, "formation_energy_eV_per_atom": -0.098, "band_gap_eV": 0.06, "least_direct_gap_eV": 0.95, "magnetic_order": "none"}, "measured": ["Measured at an unlisted temperature: a = 3.915 Å and c = 20.376 Å (Izvestiya Vysshikh Uchebnykh Zavedenii, Khimiya i Khimicheskaya Tekhnologiya 28, 7, 1985; COD 1509200). The relaxed volume is 6.8% smaller. In the measured cell, the relaxed fractional coordinates put every atom within 0.12 Å of its measured place."], "notes_on_the_results": {"notes": ["Relaxed AgAsSe₂: space group R-3m, 4 atoms in the primitive cell, 21.01 Å³ per atom, 6.73 g/cm³", "Neighbours: Ag has 6 Se at 2.81 Å [AgSe₆ octahedron]. As has 6 Se at 2.71 Å [AsSe₆ octahedron]. Se has 3 As at 2.71 Å and 3 Ag at 2.81 Å. The shortest Ag–Ag distance is 3.87 Å.", "Formation energy: −0.098 eV per atom, from fcc Ag (space group Fm-3m), grey As (space group R-3m) and trigonal Se (space group P3_121).", "Magnetism: no moments survive from a start with parallel spins.", "Band gap (r²SCAN+D3): 0.06 eV, indirect, from a point near k = (0.21, 0.21, 0) to a point near k = (0.24, 0.24, 1.5). The least direct gap is 0.95 eV, at a point near k = (0, 0.18, 0.18). Here k is in the reciprocal axes of the conventional cell."]}, "run_times": {"this_calculation": ["r²SCAN+D3 single point, 5 runs (4 atoms): from 3 s (196 k-points, light settings) to 8 s (108 k-points, spin-polarised) on 4 vCPUs, summing to 27 s.", "r²SCAN+D3 relaxation (4 atoms, 256 k-points, 5 steps): 17 s on 4 vCPUs (Intel Xeon).", "r²SCAN+D3 single point with band energies, 5 runs (4 atoms, 256 k-points): from 4 s (bands at 26 k-points) to 8 s (bands at 156 k-points) on 4 vCPUs (Intel Xeon), summing to 27 s.", "s-dftd3, D3 dispersion energies at several volumes (4 atoms): 1 s on 4 vCPUs (AMD EPYC).", "Together these used 4.8 vCPU-minutes."]}}